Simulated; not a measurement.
{"formula": "Cs2KSb2Cl9", "space_group": "P-3m1", "property": "relaxed structure and formation energy", "method": {"name": "r²SCAN+rVV10", "program": "dft"}, "notes": ["A learned potential took the relaxation's first steps, and DFT finished it. No distortion of lower symmetry was looked for, except any that an order of spins or orbitals brings, so the crystal may be unstable against one.", "The values with spin–orbit coupling rest on a further run, with no atom moved. All the others leave it out.", "The hull is built from a list of measured and predicted phases of these elements, in the same method. Most of those were relaxed by a learned potential and then loosely by DFT, which in a few left the potential's cell as it was.", "A label such as Cl1 counts that element's sites, in the structure's order.", "The formation energy is relative to bcc Cs, bcc K, rhombohedral Sb and Cl₂ molecules.", "Our list of phases has no other structure of this formula, so none was compared.", "The gap of a halide in r²SCAN+rVV10 is typically 25 to 35% too narrow, by our tests.", "With spin–orbit coupling a gap in r²SCAN+rVV10 is usually too narrow, so it needn't be nearer the real one than the gap without."], "structure": {"cell": {"a": 7.417, "c": 9.251}, "sites": [["Cs", "2d", "1/3", "2/3", 0.3332], ["K", "1a", 0, 0, 0], ["Sb", "2d", "1/3", "2/3", 0.8097], ["Cl", "3e", 0.5, 0, 0], ["Cl", "6i", 0.1685, 0.8315, 0.6637]], "relaxed_in": "r²SCAN+rVV10", "before_relaxation": {"source": "a calculated one, made by putting other elements into a structure from the Materials Project or the Crystallography Open Database and relaxing it with the learned potential PET-OMat", "space_group": "P-3m1", "cell": {"a": 7.702, "c": 9.54}, "sites": [["Cs", "2d", "1/3", "2/3", 0.3341], ["K", "1a", 0, 0, 0], ["Sb", "2d", "1/3", "2/3", 0.8194], ["Cl", "3e", 0.5, 0, 0], ["Cl", "6i", 0.1747, 0.8253, 0.6735]]}}, "values": {"formation_energy_eV_per_atom": -1.671, "energy_above_hull_meV_per_atom": 22, "cohesive_energy_eV_per_atom": 3.09, "band_gap_eV": 2.46, "gap_is_direct": false, "least_direct_gap_eV": 2.5, "density_g_per_cm3": 3.27, "volume_Å3_per_atom": 31.48, "magnetic_order": "none", "formation_energy_with_spin_orbit_eV_per_atom": -1.665, "band_gap_with_spin_orbit_eV": 2.2, "least_direct_gap_with_spin_orbit_eV": 2.33, "dimensions_of_bonding": 3, "is_polar": false, "nearest_neighbours_Å": {"Sb–Cl": 2.51, "Cs–Cl": 3.71, "K–Cl": 3.71}, "neighbours": {"Cs": "12 Cl (6 at 3.71, 3 at 3.72 and 3 at 3.75 Å) [CsCl₁₂ cuboctahedron]", "K": "12 Cl (6 at 3.71 and 6 at 3.79 Å) [KCl₁₂ cuboctahedron]", "Sb": "6 Cl (3 at 2.51 and 3 at 2.77 Å)", "Cl1": "2 Sb at 2.77 Å (180° apart), 2 K at 3.71 Å and 2 Cs at 3.75 Å", "Cl2": "1 Sb at 2.51 Å, 3 Cs (2 at 3.71 and 1 at 3.72 Å) and 1 K at 3.79 Å"}, "lowest_mixture_of_other_formulas": [{"formula": "Cs3Sb2Cl9", "space_group": "P-3m1", "share_of_atoms": 0.65, "formation_energy_eV_per_atom": -1.716, "structure_is_from": "the Materials Project"}, {"formula": "K2SbCl5", "space_group": "P2_1/c", "share_of_atoms": 0.286, "formation_energy_eV_per_atom": -1.736, "structure_is_from": "the Materials Project"}, {"formula": "CsSb4Cl13", "space_group": "I-4", "share_of_atoms": 0.064, "formation_energy_eV_per_atom": -1.262, "structure_is_by_analogy": true}], "energy_above_that_mixture_meV_per_atom": 22}, "notes_on_the_results": {"notes": ["Through its 6 Cl, Sb shares corners with 3 Sb (Sb–Cl–Sb 180°). That count leaves out Cs and K.", "No moments survive from a start with parallel spins.", "The band gap is indirect, from Γ to a point near k = (0, 0.17, 0.42). The least direct gap lies at Γ. Here k is in the reciprocal axes of the conventional cell."], "on_the_method": {"known_error": "On compounds with a large volume per atom in our tests, it missed measured formation enthalpies by 0.06 eV per atom and volumes by 1.7% on average. Its competing phases and elements may have used any of our builds. Put on one zero, their energies agreed within 0.13 meV per atom in nine of ten, but about one magnetic run in fifty ended in another state."}}, "run_times": {"relaxation_and_ground_state": ["The learned potential PET-MAD, first guess at the structure, which DFT may not use (14 atoms): 19 s on 4 vCPUs (AMD EPYC).", "r²SCAN+rVV10 single point, 2 runs (14 atoms, 18 k-points): 12 s and 16 s (spin-polarised) on 4 vCPUs (Intel Xeon).", "r²SCAN+rVV10 relaxation, 2 runs (14 atoms): 12 s (100 k-points, 2 steps) and 33 s (18 k-points, 8 steps) on 4 vCPUs.", "r²SCAN+rVV10 single point with band energies (14 atoms, 18 k-points, bands at 24 k-points): 29 s on 4 vCPUs (AMD EPYC 7R32).", "r²SCAN+rVV10 single point with band energies (14 atoms, 18 k-points, bands at 14 k-points): 4 s on 16 vCPUs (AMD EPYC).", "r²SCAN+rVV10+SOC single point with band energies (14 atoms, 18 k-points, bands at 10 k-points): 54 s on 4 vCPUs (Intel Xeon Platinum 8175M).", "r²SCAN+rVV10+SOC single point with band energies (14 atoms, 18 k-points, with a search for the band edges over many further k-points): 10 s on 16 vCPUs (AMD EPYC).", "Together these used 15 vCPU-minutes."]}}